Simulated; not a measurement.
{"film": "amorphous In–Ga–Zn oxide (In:Ga:Zn = 4:2:3)", "defect": "one added H", "series": "Added H atoms in amorphous In–Ga–Zn oxide (In:Ga:Zn = 4:2:3), from site to site", "method": "Plane-wave PAW DFT in our DFT code, at the one k-point (¼, ¼, ¼) and at the film's own fixed lattice. r²SCAN found the structures, with the middle of a smooth cutoff at 330 eV in the searches and then at 540 eV. HSE06, DD-PBE0 and HISS are single points at those structures, at 510 eV. DD-PBE0 has 1/ε∞ = 0.267 of exact exchange, by the film's calculated ε∞, and HISS is a double range-separated hybrid. An even number of electrons was relaxed without spin, and then tested for a lower magnetic state in r²SCAN, but in the hybrids only at saddles with a narrow gap. \"HSE06, relaxed\" is no single point, but has each structure converged again in HSE06. At each charge DFT relaxed starting structures about the site, and for a full shell that stayed there a learned potential proposed more. The lowest form at the site was taken, which needn't be the lowest in the cell. Where hops were searched, it then settled, step by step, into any lower minimum that it reaches with its electrons kept, either over less than 0.2 eV or, if that minimum is no hop away, by a way no higher than its lowest hop. Values are for the settled form unless they say otherwise. H was searched throughout one sphere, of radius 3.5 Å about an O, so its forms lie at different places. At +1 it's a hydroxyl. At −1 it was searched as H⁻ on metal, and separately as a hydroxyl beside two electrons that metals trap within 4.2 Å of the H, and a level takes the lower of those in each method unless it says otherwise. That second search mostly began by drawing two metals together as the O between them made way. It had no learned potential, hops or settling, so how fast its form arises is unknown, and charge 0 wasn't started from it. A hop moves an O or H by over 1.5 Å to another site, or changes what an H is bonded to. It keeps any trapped electrons at every minimum and saddle on its way, and in r²SCAN has a barrier back of at least 0.15 eV. Its barrier is r²SCAN's highest saddle over the start, with no zero-point energy or correction for images. Where it has several, those within 0.1 eV of that one were tested too, and some lower ones, as where its prefactor is large. Its rate adds the waiting time over any of them that lengthens the wait by a quarter or more in some method. An untested one may still be the slowest. A rate is along that one way, and counts no time in any minimum but the start. A hop's end may fall further. A single hop may be undone, so these aren't the activation energies of diffusion. Climbing-image nudged elastic bands (NEBs) ran towards the likeliest neighbouring minima. A saddle was sought at each hump, and any that converged was relaxed down both sides, until saddles, or NEBs with no hump, joined the two ends, or a few rounds had run. The lowest hops found are given, with each sort of end in turn. Rates are from harmonic transition-state theory with quantum modes and no thermal expansion, times Skodje and Truhlar's tunnelling factor for a parabolic barrier. A prefactor is one saddle's rate divided by exp(−barrier/kT), so it includes the zero-point energy, which the barrier leaves out. Every method's rate has r²SCAN's prefactor, in which any other mode within 15 cm⁻¹ of zero counts as 15. The modes are the whole cell's, at the lower cutoff. Structures and charges are r²SCAN's. In, Ga and Zn count as bonded to O within 2.65, 2.35 and 2.5 Å, and to H within 2.45, 2.2 and 2.25. A bond to O is broken or made if it passes that by 0.15 Å on both sides. Coordinates are in Å from the O, the vacant site, the H or the middle of two H.", "film's_making": "The film is modelled by 6 cubic, periodic and stoichiometric cells of 168 atoms, with no surface and no hydrogen of their own. A learned potential cooled each from a melt, at 10 K/ps from 1,900 to 700 K, at no pressure. 2 more of this film's cells were dropped for beginning to crystallise. r²SCAN relaxed the cells to zero pressure, though a cube keeps a shear stress of about 1 GPa, and aged them: it put a vacancy (neutral, and +2) or a proton at each O, or a hydride beside each metal atom, relaxed, undid that and relaxed again, and kept any form that was over 0.04 eV lower with no O–O or metal–metal bond. A wider search can still find lower ones. A sputtered or ALD film isn't made so, and its structure may differ.", "known_errors": "At 34 sites r²SCAN's search was repeated with twice the effort and another seed. Of their 50 lowest barriers, 37 stayed within 0.05 eV. The rest moved by a median of 24%, and three several-fold, mostly as the defect began in another form. At the full cutoff and with opposite finite differences, 12 hops' r²SCAN prefactors moved by 0.08 of a decade (root mean square; 20%), but the harmonic approximation itself wasn't tested. Converged again in cells eight times as large, in r²SCAN at the lower cutoff, 61 barriers moved by 0.10 eV (root mean square; 12% of their mean), and most where the defect rearranges the film widely. Nine more had saddles whose filled level lay over r²SCAN's conduction edge or within 0.3 eV of it, and at least four of those ionised. Even with their electrons kept at the defect, the nine fell by 25% on average (17% in HSE06 at those structures), and two by over 75%. At the same structures, 31 r²SCAN barriers differed in VASP by 0.05 eV (root mean square; 6%). Against the RPA at the same structures, 36 barriers of defects with H were on average 12% lower in r²SCAN, and 7 to 8% in HSE06 and DD-PBE0, while HISS's scattered by 12%. For 24 of bare vacancies, the root mean square difference was 5% in HSE06 and DD-PBE0, 10% in r²SCAN and 14% in HISS. ", "lab_check": "We found no measurement of single hops in a film, or of H⁻'s, so only H⁺'s long-range diffusion was tested. For H⁺ in crystalline In₂O₃, HSE06's diffusivity at 450 °C was 6 times the measured one, within our bar of 30 times, but its activation energy was 44% (0.21 eV) too high, which misses our bar of 25%. In amorphous InGaZnO₄, HSE06's diffusivity (a geometric mean of eight cells) was off from four measured ones by a factor of 12 (from the logarithms' root mean square), within the bar of 30, being about 12 times too low at 100 °C and 19 times too high at 400. Its activation energy was 54% (0.44 eV) over the slope through those four, which misses the bar of 25%, and the other methods' were 46 to 68% over. The search was widened after the first comparison, in which HSE06 had a factor of 14 and 61%. The four are from one study, by way of a later paper's figure, of films rich in H whose ratio we took to be 1:1:1, and don't lie on one line: deuterium's slope up to 200 °C is 0.89 eV, and H's from 300 °C is 1.29. In crystalline ZnO, where we set no bar as measured slopes disagree, HSE06's diffusivity at 300 °C was about 85 times two measured ones, which traps may lower. Models of films' anneals and transistors' drift that were built on like calculations have missed their tests against measurements.", "cell": {"atoms": "In32 Ga16 Zn24 O96", "side_Å": 12.93, "film's_density_g/cm³": 6.04}, "site": "cell 2, site 78, an O that was chosen at random, apart from its cell's others", "charges": [{"charge": "+1", "start": {"hydrogen_is": "a hydroxyl", "hydrogen": [{"nearest_O_Å": 1.026, "next_O_Å": 1.51, "between_those_O_Å": 2.51, "nearest_O's_metals": "Zn at 2.00 Å (4 O), In at 2.13 Å (6 O), In at 2.22 Å (6 O)", "Bader_charge_e": 0.63}]}, "search": "34 relaxations at neighbouring places, 41 NEBs and 59 saddles", "hops": [{"hop": "the proton moves to another O", "saddles_on_the_way": 2, "at_the_highest": "H turns on its O", "H_moves_Å": [2.81], "film's_change": {"furthest_move": "O by 0.45 Å", "bonds_made": "1 Zn–O"}, "saddle": {"its_unstable_mode_moves_most": "H", "hydrogen": [{"nearest_O_Å": 0.959, "next_O_Å": 2.02, "between_those_O_Å": 2.74, "nearest_O's_metals": "In at 2.09 Å (5 O), In at 2.13 Å (6 O)", "Bader_charge_e": 0.57}], "atoms_within_3.5_Å_of_the_moving_H_xyz": "H 0.00 0.00 0.00; O 0.08 -0.39 -0.87; O 0.92 -0.46 1.73; Zn -0.73 0.58 1.84; O -1.75 1.77 0.24; In 1.90 0.16 -1.72; O -2.09 -0.79 1.60; In -1.26 -0.42 -2.52; In -2.16 -2.11 -0.04; Ga 2.70 0.07 1.79; O -3.05 -0.52 -1.17; O 2.30 2.18 -1.35; O -1.08 -2.67 -1.92; O 2.58 -1.91 -1.31", "imaginary_wavenumber_cm⁻¹": 652}, "end": {"hydrogen_is": "a hydroxyl", "hydrogen": [{"nearest_O_Å": 0.973, "next_O_Å": 2.14, "between_those_O_Å": 2.6, "nearest_O's_metals": "In at 2.15 Å (5 O), Zn at 2.18 Å (5 O), In at 2.22 Å (6 O)", "Bader_charge_e": 0.59}]}, "end_over_the_start_eV": {"r²SCAN": 0.15, "HSE06": 0.16, "DD-PBE0": 0.16, "HISS": 0.18, "HSE06, relaxed": 0.16}, "barrier_eV": {"r²SCAN": 0.8, "HSE06": 0.86, "DD-PBE0": 0.86, "HISS": 0.88, "HSE06, relaxed": 0.86}, "barrier's_range_across_methods": {"eV": 0.09, "percent_of_their_mean": 10}, "zero-point_change_eV": -0.03, "rates": {"100 °C": {"prefactor_THz": 49.0, "log10_of_the_rate_per_second": {"r²SCAN": 2.9, "HSE06": 2.1, "DD-PBE0": 2.1, "HISS": 1.7, "HSE06, relaxed": 2.1}, "range_in_decades": 1.2, "H's_rate_over_D's": 1.3}, "250 °C": {"prefactor_THz": 49.0, "log10_of_the_rate_per_second": {"r²SCAN": 6.0, "HSE06": 5.4, "DD-PBE0": 5.4, "HISS": 5.2, "HSE06, relaxed": 5.4}, "range_in_decades": 0.8, "H's_rate_over_D's": 1.2}, "400 °C": {"prefactor_THz": 53.0, "log10_of_the_rate_per_second": {"r²SCAN": 7.8, "HSE06": 7.3, "DD-PBE0": 7.3, "HISS": 7.1, "HSE06, relaxed": 7.3}, "range_in_decades": 0.7, "H's_rate_over_D's": 1.2}}}, {"hop": "the proton moves to another O", "saddles_on_the_way": 1, "H_moves_Å": [1.86], "film's_change": {"furthest_move": "O by 0.48 Å", "bonds_broken": "1 Ga–O"}, "saddle": {"its_unstable_mode_moves_most": "H", "hydrogen": [{"nearest_O_Å": 1.199, "next_O_Å": 1.28, "between_those_O_Å": 2.43, "nearest_O's_metals": "Zn at 1.99 Å (4 O), In at 2.15 Å (6 O), In at 2.38 Å (6 O), Zn at 2.50 Å (5 O)", "Bader_charge_e": 0.6}], "atoms_within_3.5_Å_of_the_moving_H_xyz": "H 0.00 0.00 0.00; O -0.71 -0.59 0.76; O 0.36 0.93 -0.80; In -1.97 0.05 -0.86; Zn -0.16 0.68 2.19; O -0.57 -0.97 -2.23; In 2.36 1.27 -0.15; O 1.65 1.42 1.88; Ga 0.18 0.82 -2.82; O 0.80 -2.92 0.18; O -2.26 2.08 -0.21; Ga -0.69 2.95 -0.73; Zn 0.61 -2.27 2.05; O 3.25 -0.63 -0.44; In -0.24 -2.99 -1.65; O 0.62 -0.73 3.35", "imaginary_wavenumber_cm⁻¹": 1089}, "end": {"hydrogen_is": "a hydroxyl", "hydrogen": [{"nearest_O_Å": 0.971, "next_O_Å": 2.02, "between_those_O_Å": 2.47, "nearest_O's_metals": "Ga at 2.02 Å (5 O), In at 2.14 Å (5 O), In at 2.63 Å (6 O)", "Bader_charge_e": 0.59}]}, "end_over_the_start_eV": {"r²SCAN": 0.5, "HSE06": 0.47, "DD-PBE0": 0.46, "HISS": 0.38, "HSE06, relaxed": 0.46}, "barrier_eV": {"r²SCAN": 0.97, "HSE06": 0.99, "DD-PBE0": 1.0, "HISS": 1.03, "HSE06, relaxed": 0.99}, "barrier's_range_across_methods": {"eV": 0.06, "percent_of_their_mean": 6}, "zero-point_change_eV": -0.11, "rates": {"100 °C": {"prefactor_THz": 2000.0, "log10_of_the_rate_per_second": {"r²SCAN": 2.2, "HSE06": 1.9, "DD-PBE0": 1.8, "HISS": 1.3, "HSE06, relaxed": 2.0}, "range_in_decades": 0.9, "H's_rate_over_D's": 4.4}, "250 °C": {"prefactor_THz": 620.0, "log10_of_the_rate_per_second": {"r²SCAN": 5.5, "HSE06": 5.2, "DD-PBE0": 5.2, "HISS": 4.8, "HSE06, relaxed": 5.3}, "range_in_decades": 0.6, "H's_rate_over_D's": 2.6}, "400 °C": {"prefactor_THz": 370.0, "log10_of_the_rate_per_second": {"r²SCAN": 7.3, "HSE06": 7.1, "DD-PBE0": 7.1, "HISS": 6.8, "HSE06, relaxed": 7.2}, "range_in_decades": 0.5, "H's_rate_over_D's": 2.1}}}, {"hop": "the proton moves to another O", "saddles_on_the_way": 2, "H_moves_Å": [2.26], "film's_change": {"furthest_move": "O by 0.70 Å", "move_over_0.5_Å": "1 O", "bonds_broken": "2 Ga–O", "bonds_made": "1 In–O and 1 Zn–O"}, "saddle": {"its_unstable_mode_moves_most": "H", "hydrogen": [{"nearest_O_Å": 1.215, "next_O_Å": 1.3, "between_those_O_Å": 2.43, "nearest_O's_metals": "In at 2.11 Å (6 O), Zn at 2.11 Å (5 O), In at 2.21 Å (6 O)", "Bader_charge_e": 0.59}], "atoms_within_3.5_Å_of_the_moving_H_xyz": "H 0.00 0.00 0.00; O -0.72 0.22 -0.95; O 0.52 -0.83 0.86; In -0.66 -1.88 -0.67; O -1.31 0.69 2.00; In -2.08 1.49 0.23; O -0.17 2.59 -0.10; In 2.45 -1.06 0.17; O 1.48 -1.53 -1.65; Zn 0.13 -0.71 2.85; O 2.92 0.98 0.36; O -2.47 -1.84 0.63; Ga -0.11 2.58 -2.01; Ga 1.32 -0.18 -3.01; Zn -1.73 0.29 -2.81; In 1.84 2.75 0.69; O 1.33 1.67 -2.72", "imaginary_wavenumber_cm⁻¹": 1258}, "end": {"hydrogen_is": "a hydroxyl", "hydrogen": [{"nearest_O_Å": 0.969, "next_O_Å": 2.03, "between_those_O_Å": 2.57, "nearest_O's_metals": "Zn at 2.10 Å (5 O), In at 2.10 Å (6 O), In at 2.28 Å (6 O)", "Bader_charge_e": 0.59}]}, "end_over_the_start_eV": {"r²SCAN": 0.41, "HSE06": 0.4, "DD-PBE0": 0.38, "HISS": 0.27, "HSE06, relaxed": 0.4}, "barrier_eV": {"r²SCAN": 1.01, "HSE06": 1.01, "DD-PBE0": 1.02, "HISS": 1.07, "HSE06, relaxed": 1.01}, "barrier's_range_across_methods": {"eV": 0.06, "percent_of_their_mean": 6}, "zero-point_change_eV": -0.1, "rates": {"100 °C": {"prefactor_THz": 310.0, "log10_of_the_rate_per_second": {"r²SCAN": 0.9, "HSE06": 0.8, "DD-PBE0": 0.7, "HISS": 0.0, "HSE06, relaxed": 0.8}, "range_in_decades": 0.8, "H's_rate_over_D's": 5.5}, "250 °C": {"prefactor_THz": 78.0, "log10_of_the_rate_per_second": {"r²SCAN": 4.2, "HSE06": 4.1, "DD-PBE0": 4.0, "HISS": 3.6, "HSE06, relaxed": 4.1}, "range_in_decades": 0.6, "H's_rate_over_D's": 2.8}, "400 °C": {"prefactor_THz": 44.0, "log10_of_the_rate_per_second": {"r²SCAN": 6.1, "HSE06": 6.1, "DD-PBE0": 6.0, "HISS": 5.6, "HSE06, relaxed": 6.1}, "range_in_decades": 0.5, "H's_rate_over_D's": 2.2}}}], "notes": ["It also shifts to and from a neighbouring place, over less than 0.2 eV and with too low a barrier back to count as a hop."]}, {"charge": "−1", "start": {"hydrogen_is": "H on metal", "hydrogen": [{"nearest_O_Å": 2.306, "its_metals": "Ga at 1.81 Å (4 O), In at 1.84 Å (4 O)", "Bader_charge_e": -0.46}]}, "search": "42 relaxations at neighbouring places, 23 NEBs and 31 saddles", "ionising": "It can give electrons to the conduction band, as it becomes a hydroxyl. In r²SCAN the lowest such way found has its top 1.13 eV over the start. That is only an upper bound, and has no rate, since the band lies well over its true edge at this k-point.", "hops": [{"hop": "H moves among the metals", "saddles_on_the_way": 3, "at_the_highest": "a rearrangement on the way", "H_moves_Å": [3.63], "film's_change": {"furthest_move": "Zn by 0.72 Å", "move_over_0.5_Å": "1 Zn and 3 O", "bonds_broken": "1 In–O and 1 Zn–O", "bonds_made": "1 In–O and 1 Zn–O"}, "saddle": {"its_unstable_mode_moves_most": "O", "hydrogen": [{"nearest_O_Å": 2.323, "its_metals": "In at 1.72 Å (3 O), Ga at 2.19 Å (4 O)", "Bader_charge_e": -0.39}], "moving_O's_metals": "Zn at 1.91 Å (4 O), In at 2.22 Å (6 O), In at 2.26 Å (6 O), In at 2.57 Å (6 O)", "atoms_within_3.5_Å_of_the_moving_O_xyz": "O 0.00 0.00 0.00; Zn -1.78 -0.44 -0.55; In 0.09 1.77 -1.34; In 0.57 -1.31 1.75; In 1.51 -1.34 -1.58; H -1.23 0.31 2.26; In -0.67 1.89 1.85; O 1.27 -2.50 0.16; O -1.67 0.84 -2.21; O 1.68 0.74 -2.33; O -1.22 2.72 0.06; O -1.48 -2.05 1.82; O 1.66 2.67 -0.13; O 2.50 -0.31 1.92; O -0.19 -1.91 -2.65", "imaginary_wavenumber_cm⁻¹": 67}, "end": {"hydrogen_is": "H on metal", "hydrogen": [{"nearest_O_Å": 2.279, "its_metals": "Ga at 1.72 Å (4 O), Zn at 1.80 Å (4 O)", "Bader_charge_e": -0.45}]}, "end_over_the_start_eV": {"r²SCAN": 0.0, "HSE06": 0.05, "DD-PBE0": 0.05, "HISS": 0.11, "HSE06, relaxed": 0.05}, "barrier_eV": {"r²SCAN": 0.21, "HSE06": 0.23, "DD-PBE0": 0.23, "HISS": 0.25, "HSE06, relaxed": 0.23}, "barrier's_range_across_methods": {"eV": 0.03, "percent_of_their_mean": 15}, "zero-point_change_eV": -0.03, "other_saddles_that_slow_it": [{"over_r²SCAN's_highest_eV": {"r²SCAN": 0.0, "HSE06": 0.07, "DD-PBE0": 0.07, "HISS": 0.12}, "imaginary_wavenumber_cm⁻¹": 86, "zero-point_change_eV": -0.06, "prefactor_THz": {"100 °C": 4.1, "250 °C": 2.9, "400 °C": 2.5}}, {"over_r²SCAN's_highest_eV": {"r²SCAN": -0.03, "HSE06": 0.02, "DD-PBE0": 0.02, "HISS": 0.0}, "imaginary_wavenumber_cm⁻¹": 175, "zero-point_change_eV": -0.03, "prefactor_THz": {"100 °C": 1.7, "250 °C": 1.6, "400 °C": 1.6}}], "rates": {"100 °C": {"prefactor_THz": 12.0, "log10_of_the_rate_per_second": {"r²SCAN": 9.4, "HSE06": 8.4, "DD-PBE0": 8.4, "HISS": 7.6, "HSE06, relaxed": 8.4}, "range_in_decades": 1.8, "H's_rate_over_D's": 1.3}, "250 °C": {"prefactor_THz": 12.0, "log10_of_the_rate_per_second": {"r²SCAN": 10.1, "HSE06": 9.4, "DD-PBE0": 9.4, "HISS": 8.9, "HSE06, relaxed": 9.4}, "range_in_decades": 1.2, "H's_rate_over_D's": 1.2}, "400 °C": {"prefactor_THz": 12.0, "log10_of_the_rate_per_second": {"r²SCAN": 10.5, "HSE06": 9.9, "DD-PBE0": 9.9, "HISS": 9.5, "HSE06, relaxed": 9.9}, "range_in_decades": 0.9, "H's_rate_over_D's": 1.2}}, "notes": ["Its rates, and H's over D's (in r²SCAN), count the other saddles given too, while the barrier and the prefactor beside them are those of r²SCAN's highest alone. A height over it is from single points at both saddles, as the search left them, with spin tested only at a narrow gap. Relaxed HSE06 takes HSE06's."]}, {"hop": "from H on metal to a hydroxyl", "saddles_on_the_way": 2, "H_moves_Å": [2.45], "film's_change": {"furthest_move": "O by 0.97 Å", "move_over_0.5_Å": "2 O and 1 Zn", "bonds_broken": "2 In–O and 1 Zn–O", "bonds_made": "1 In–O and 1 Zn–O"}, "saddle": {"its_unstable_mode_moves_most": "H", "hydrogen": [{"nearest_O_Å": 1.422, "next_O_Å": 2.64, "between_those_O_Å": 3.0, "nearest_O's_metals": "Zn at 1.96 Å (4 O), Ga at 2.04 Å (5 O), In at 2.23 Å (6 O)", "its_metals": "In at 1.90 Å (3 O), In at 2.34 Å (5 O)", "Bader_charge_e": -0.07}], "atoms_within_3.5_Å_of_the_moving_H_xyz": "H 0.00 0.00 0.00; O 0.36 0.01 1.38; In -0.34 1.36 -1.29; In 0.81 -1.58 -1.53; Zn -1.52 -0.41 1.78; In 2.38 0.64 0.70; O 1.37 2.23 -0.37; O -1.20 -2.36 -1.25; O 2.70 -0.58 -1.18; O -3.02 -0.47 0.57; O -2.15 2.29 -0.61; Ga -2.73 -1.37 -1.02; Ga 0.42 1.30 2.95; O 1.59 -2.85 0.18; O 0.27 -0.38 -3.30", "imaginary_wavenumber_cm⁻¹": 1172}, "end": {"hydrogen_is": "a hydroxyl", "hydrogen": [{"nearest_O_Å": 0.987, "next_O_Å": 2.67, "between_those_O_Å": 3.34, "nearest_O's_metals": "Zn at 2.02 Å (4 O), In at 2.30 Å (6 O), In at 2.43 Å (6 O)", "Bader_charge_e": 0.44}], "trapped_electrons": {"of_the_highest_filled_level": "In with 3 O has 20% (and gains 0.74 e)"}}, "end_over_the_start_eV": {"r²SCAN": 0.05, "HSE06": 0.01, "DD-PBE0": 0.04, "HISS": 0.21, "HSE06, relaxed": 0.0}, "barrier_eV": {"r²SCAN": 0.78, "HSE06": 0.81, "DD-PBE0": 0.83, "HISS": 1.02, "HSE06, relaxed": 0.81}, "barrier's_range_across_methods": {"eV": 0.24, "percent_of_their_mean": 29}, "zero-point_change_eV": -0.1, "rates": {"100 °C": {"prefactor_THz": 630.0, "log10_of_the_rate_per_second": {"r²SCAN": 4.3, "HSE06": 3.9, "DD-PBE0": 3.5, "HISS": 1.0, "HSE06, relaxed": 3.9}, "range_in_decades": 3.3, "H's_rate_over_D's": 3.6}, "250 °C": {"prefactor_THz": 210.0, "log10_of_the_rate_per_second": {"r²SCAN": 6.8, "HSE06": 6.5, "DD-PBE0": 6.3, "HISS": 4.5, "HSE06, relaxed": 6.6}, "range_in_decades": 2.4, "H's_rate_over_D's": 2.2}, "400 °C": {"prefactor_THz": 140.0, "log10_of_the_rate_per_second": {"r²SCAN": 8.3, "HSE06": 8.1, "DD-PBE0": 7.9, "HISS": 6.5, "HSE06, relaxed": 8.1}, "range_in_decades": 1.8, "H's_rate_over_D's": 1.8}}, "notes": ["At the end, in r²SCAN, the highest filled level lies over the conduction edge or within 0.3 eV of it, so in a larger cell the band may take its electrons."]}]}], "note_on_the_runs": "A run of rough relaxations has up to four, with the time of all and the steps of the longest.", "run_times": ["rough r²SCAN relaxations of a search, in our DFT code, 22 runs (169 atoms): 135 to 573 s each on 8 vCPUs (AMD EPYC).", "rough r²SCAN bands, with their saddles and descents, in our DFT code, 64 runs (169 atoms): 118 to 2,187 s each on 8 vCPUs (AMD EPYC, Intel Xeon).", "r²SCAN saddle search and single point, in our DFT code, 6 runs (169 atoms): 254 to 484 s each on 8 vCPUs (AMD EPYC, Intel Xeon).", "single points in HSE06, DD-PBE0, HISS, with the search for lower states, in our DFT code, 8 runs (169 atoms): 39 to 72 s each on one H200.", "HSE06 saddle search and single point, in our DFT code, 4 runs (169 atoms): 29 to 40 s each on one H200.", "r²SCAN relaxation and single point, in our DFT code, 5 runs (169 atoms): 230 to 521 s each on 8 vCPUs (AMD EPYC, Intel Xeon).", "HSE06 relaxation and single point, in our DFT code, 4 runs (169 atoms): 22 to 27 s each on one H200.", "the whole cell's rough r²SCAN force constants, by finite differences, in our DFT code, 7 runs (169 atoms): 174 to 240 s each on one H200.", "single points in HSE06, DD-PBE0, HISS, with the search for lower states, in our DFT code, 2 runs (169 atoms): 44 to 72 s each on one H100.", "HSE06 saddle search and single point, in our DFT code (169 atoms): 28 s on one H100.", "HSE06 relaxation and single point, in our DFT code (169 atoms): 26 s on one H100.", "the whole cell's rough r²SCAN force constants, by finite differences, in our DFT code, 3 runs (169 atoms): 189 to 257 s each on one H100.", "single points in r²SCAN, HSE06, DD-PBE0, HISS, with the search for lower states, in our DFT code, 5 runs (169 atoms): 41 to 55 s each on one H100."]}